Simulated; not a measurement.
{"formula": "Ba3Sc2O5Se", "space_group": "P4/mmm", "property": "elastic stiffness", "method": {"name": "r²SCAN, from the stresses under strains of about 1% with the atoms relaxed, at 0 K", "program": "dft", "known_error": "In our tests of r²SCAN on semiconductors and insulators without moments, the bulk modulus was typically 6% from the measured one (167 crystals), and the shear modulus 4%, mostly too high (57)."}, "notes": ["The constants are the independent ones, in Voigt's notation, with x along a and y in the plane of a and b.", "The first three moduli are a polycrystal's, as Hill's means of Reuss's and Voigt's bounds, and they give the sound speeds and the Debye temperature. The hydrostatic bulk modulus is a single crystal's, in the limit of zero pressure. The minimum conductivity is Cahill's estimate of what vibrations alone would carry in the same solid fully disordered, at high temperature, and isn't the crystal's.", "An elastically stable crystal can still have unstable vibrations.", "The remaining notes are on the crystal's structure and ground state.", "The gap in r²SCAN is typically 20 to 30% too narrow, by our tests."], "values": {"bulk_modulus_GPa": 84.7, "shear_modulus_GPa": 46.3, "young_modulus_GPa": 117, "poisson_ratio": 0.27, "elastically_stable": true, "elastic_constants_GPa": {"C11": 168, "C12": 84.0, "C13": 48.5, "C33": 103, "C44": 38.9, "C66": 78.1}, "density_g_per_cm3": 5.47, "hydrostatic_bulk_modulus_GPa": 80.4, "bulk_modulus_bounds_GPa": [80.4, 89.0], "shear_modulus_bounds_GPa": [44.2, 48.4], "universal_anisotropy_index": 0.58, "bulk_over_shear_modulus": 1.83, "young_moduli_along_x_y_z_GPa": [119, 119, 84.1], "linear_compressibilities_along_x_y_z_per_TPa": [2.56, 2.56, 7.31], "longitudinal_sound_speed_km_per_s": 5.17, "transverse_sound_speed_km_per_s": 2.91, "mean_sound_speed_km_per_s": 3.24, "debye_temperature_K": 366, "minimum_lattice_thermal_conductivity_W_per_m_K": 0.88}, "structure": {"cell": {"a": 4.169, "c": 11.54}, "sites": [["Ba", "1a", 0, 0, 0], ["Ba", "2g", 0, 0, 0.3431], ["Sc", "2h", 0.5, 0.5, 0.1713], ["O", "1c", 0.5, 0.5, 0], ["O", "4i", 0, 0.5, 0.195], ["Se", "1d", 0.5, 0.5, 0.5]], "relaxed_in": "r²SCAN", "starting_structure": "a calculated one, made by putting other elements into a structure from the Materials Project or the Crystallography Open Database and relaxing it with the learned potential PET-OMat"}, "ground_state": {"method": "r²SCAN", "program": "dft", "energy_above_hull_meV_per_atom": 0, "magnetic_order": "none"}, "run_times": {"this_property": ["r²SCAN relaxation in a fixed cell for the elastic constants, 3 runs (11 atoms, 100 k-points): from 9 s (2 steps) to 10 s (5 steps) on 16 vCPUs, summing to 29 s.", "r²SCAN relaxation in a fixed cell for the elastic constants, 2 runs (11 atoms, 100 k-points, 4 steps): 17 to 33 s each on 4 vCPUs (Intel Xeon).", "Together these used 11 vCPU-minutes."]}}